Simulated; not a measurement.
{"material": "amorphous Zr₇₅Mo₂₅", "family": "amorphous metals", "design": {"base": "Zr", "second": "Mo", "second_percent": 25, "third": null, "third_percent": 0, "fourth": null, "fourth_percent": 0}, "nominal_atomic_percent": {"Mo": 25.0, "Zr": 75.0}, "method": "One cell of this glass, which learned potentials quenched from the melt and DFT then relaxed. One cell's values scatter about the glass's. So fast a quench leaves more disorder than a real glass has, and the composition may really crystallise or unmix. VASP then calculated the cells in r²SCAN at one k-point, without spin. A cell counts as relaxed if no force is over 0.15 eV/Å. For the moduli, our DFT code relaxed the atoms of this cell further, to a tolerance of 0.01 eV/Å, in r²SCAN at one k-point, at VASP's volume and with spin treated as in VASP. Atoms moved by up to 0.26 Å, so the moduli are of a slightly different structure from the other values'. Our DFT code then relaxed the atoms again under each of six strains, at ±1%. A cell gives no moduli if an atom then moves by over 0.15 Å. One k-point is coarse for a metal, so a finer mesh could move the moduli either way. The moduli are Voigt's averages, an upper bound. Neighbours are counted within the mean of their solid-angle shells, and their means are over the atoms. The mean bond length averages each kind of bond's median. The formation energy is from the elements' crystals and molecules, whose runs had their own cutoff and k-meshes, with no correction.", "check_against_measurements": {"summary": "Against measurements on amorphous metals, this method's mean error, and its root-mean-square error in a change, were: density 3% high and 9% (31 cases); Young's modulus 9% low and 17% (58 cases, and 2 with no value). Over amorphous materials of all sorts, they were 1% high and 2% for 50 bond lengths, and 1% high and 13% for 53 coordination numbers. No formation energy or thermal conductivity was compared. Magnetisations were compared almost only for alloys rich in Fe, Co and Ni. The spins start parallel, so a dilute alloy can keep a moment here and really be no ferromagnet, as Co₄₅Y₅₅ did, with 0.12 T. Moduli for which DFT relaxed the atoms under strain, as here, weren't compared with measurements. In those that were, a learned potential proposed how the atoms shift, which relaxes them less fully, and so gives stiffer values. So this record's method is probably further below measured moduli, on average, than that comparison shows.", "properties": {"density": {"bar": "missed, with an error in a change of 9%, against a bar of 5.5% and 80% for predicting no change", "least_change_taken_as_resolved": "10%"}, "Young's modulus": {"bar": "unchecked", "least_change_taken_as_resolved": "22%"}}}, "atoms_in_the_cell": {"Mo": 25, "Zr": 75}, "density_g_per_cm3": 7.229, "youngs_modulus_gpa": 63.187, "mean_coordination": 12.82, "mean_bond_length_angstrom": 3.133, "formation_energy_ev_per_atom": 0.135, "bulk_modulus_gpa": 107.13, "shear_modulus_gpa": 22.539, "failures": [], "structure_from_the_learned_potential": {"cubic_cell_side_angstrom": 12.875, "positions_angstrom": {"Mo": [[7.041, 5.749, 4.825], [7.601, 10.663, 4.931], [2.878, 4.0, 4.392], [1.067, 7.754, 7.865], [9.446, 2.131, 0.944], [12.723, 4.364, 4.598], [2.024, 0.715, 0.679], [10.396, 9.91, 10.813], [9.421, 1.244, 8.514], [0.803, 3.622, 10.035], [1.024, 12.334, 7.784], [4.297, 2.461, 6.086], [2.77, 8.332, 10.788], [6.838, 7.605, 1.677], [2.092, 5.72, 2.712], [5.556, 2.869, 9.356], [5.004, 12.342, 9.644], [11.332, 2.31, 3.74], [8.292, 8.072, 6.058], [10.653, 4.09, 2.062], [7.066, 6.784, 12.264], [1.436, 2.524, 12.179], [6.17, 7.538, 7.22], [5.599, 3.562, 4.154], [8.078, 3.391, 9.202]], "Zr": [[4.188, 6.297, 5.272], [1.861, 5.252, 12.858], [5.394, 9.137, 10.36], [0.01, 9.869, 6.801], [8.807, 5.801, 7.533], [4.695, 12.63, 1.302], [10.821, 4.222, 9.45], [3.826, 3.094, 1.433], [1.106, 1.931, 5.582], [10.817, 1.66, 10.913], [11.74, 12.836, 6.084], [11.946, 1.225, 0.743], [4.806, 5.772, 2.353], [1.612, 8.456, 0.402], [11.845, 4.348, 12.442], [8.814, 0.156, 5.973], [12.705, 12.645, 3.081], [6.475, 5.906, 9.791], [8.39, 9.166, 12.486], [3.187, 1.089, 3.571], [3.465, 4.462, 10.282], [7.467, 3.067, 6.45], [11.134, 7.718, 5.552], [1.11, 0.217, 10.559], [0.502, 9.739, 10.007], [6.096, 10.376, 7.29], [4.23, 1.447, 11.547], [9.53, 6.604, 10.748], [9.527, 0.09, 2.84], [3.256, 9.192, 5.944], [9.66, 6.49, 0.795], [6.004, 8.457, 4.263], [2.096, 4.467, 7.391], [0.816, 3.191, 2.276], [7.588, 4.846, 2.058], [7.394, 1.336, 10.957], [12.176, 5.328, 7.22], [1.22, 6.817, 5.176], [8.245, 11.646, 9.64], [0.725, 6.335, 10.071], [8.468, 2.678, 3.785], [1.599, 11.568, 4.965], [4.964, 9.428, 0.739], [12.66, 11.17, 12.521], [11.774, 8.059, 12.189], [8.773, 3.979, 11.968], [6.267, 0.648, 4.317], [6.855, 1.76, 1.226], [2.979, 10.586, 8.605], [9.465, 12.236, 12.544], [3.718, 7.241, 8.418], [8.071, 8.56, 9.202], [5.815, 4.066, 12.156], [9.895, 5.2, 4.518], [11.387, 11.922, 9.244], [9.031, 7.991, 3.299], [5.315, 4.685, 7.312], [11.134, 7.975, 8.667], [0.195, 9.266, 3.306], [3.035, 1.599, 8.568], [4.743, 11.03, 3.889], [6.353, 11.58, 11.941], [9.561, 10.337, 7.275], [3.173, 8.335, 3.003], [12.638, 1.895, 8.317], [3.199, 11.112, 11.682], [10.719, 10.086, 1.521], [10.493, 2.88, 6.486], [3.876, 12.631, 6.342], [6.409, 0.691, 7.825], [12.328, 6.362, 2.384], [2.15, 11.136, 1.845], [10.443, 10.547, 4.46], [4.325, 6.784, 12.327], [7.526, 10.718, 2.25]]}}, "structure_relaxed_by_dft": {"cubic_cell_side_angstrom": 12.852, "positions_angstrom": {"Mo": [[7.115, 5.881, 4.833], [7.564, 10.598, 4.952], [2.96, 4.02, 4.399], [1.091, 7.73, 7.872], [9.405, 2.09, 1.014], [12.686, 4.402, 4.594], [2.009, 0.68, 0.671], [10.363, 9.907, 10.818], [9.388, 1.242, 8.452], [0.858, 3.534, 9.962], [1.036, 12.271, 7.687], [4.228, 2.407, 6.081], [2.808, 8.333, 10.755], [6.883, 7.687, 1.699], [2.085, 5.781, 2.711], [5.435, 2.826, 9.269], [5.02, 12.32, 9.628], [11.337, 2.318, 3.762], [8.333, 8.076, 5.999], [10.65, 4.053, 2.06], [7.031, 6.696, 12.316], [1.358, 2.57, 12.266], [6.135, 7.53, 7.193], [5.598, 3.617, 4.065], [8.03, 3.362, 9.23]], "Zr": [[4.195, 6.372, 5.258], [1.89, 5.22, 0.0], [5.379, 9.073, 10.312], [12.813, 9.853, 6.779], [8.812, 5.876, 7.56], [4.694, 12.58, 1.125], [10.795, 4.252, 9.406], [3.855, 3.146, 1.472], [1.111, 1.93, 5.562], [10.777, 1.676, 10.858], [11.71, 12.818, 6.058], [11.882, 1.255, 0.753], [4.784, 5.864, 2.379], [1.623, 8.444, 0.369], [11.837, 4.347, 12.382], [8.733, 0.102, 5.981], [12.718, 12.711, 3.125], [6.478, 5.803, 9.758], [8.419, 9.124, 12.528], [3.167, 1.068, 3.482], [3.519, 4.423, 10.281], [7.486, 3.127, 6.465], [11.157, 7.694, 5.496], [0.974, 0.219, 10.626], [0.554, 9.7, 9.969], [6.122, 10.42, 7.336], [4.122, 1.488, 11.541], [9.445, 6.599, 10.72], [9.6, 0.116, 2.914], [3.334, 9.22, 5.973], [9.607, 6.345, 0.76], [6.006, 8.494, 4.223], [2.136, 4.407, 7.393], [0.866, 3.184, 2.31], [7.491, 4.783, 2.039], [7.304, 1.295, 10.987], [12.172, 5.269, 7.197], [1.24, 6.854, 5.194], [8.224, 11.645, 9.613], [0.775, 6.273, 10.12], [8.446, 2.655, 3.808], [1.633, 11.525, 4.923], [4.959, 9.459, 0.669], [12.538, 11.123, 12.47], [11.745, 7.968, 12.112], [8.772, 3.893, 11.945], [6.2, 0.761, 4.292], [6.794, 1.716, 1.238], [3.022, 10.632, 8.554], [9.429, 12.223, 12.552], [3.716, 7.183, 8.388], [8.032, 8.532, 9.243], [5.814, 3.987, 12.161], [9.805, 5.205, 4.556], [11.363, 11.902, 9.258], [9.106, 7.933, 3.218], [5.278, 4.71, 7.199], [11.173, 7.925, 8.664], [0.186, 9.246, 3.379], [2.942, 1.501, 8.564], [4.776, 11.106, 3.793], [6.43, 11.427, 11.894], [9.577, 10.26, 7.344], [3.148, 8.424, 3.012], [12.59, 1.856, 8.3], [3.144, 11.094, 11.615], [10.751, 10.04, 1.535], [10.492, 2.84, 6.482], [3.899, 12.633, 6.267], [6.368, 0.778, 7.803], [12.271, 6.34, 2.43], [2.09, 11.1, 1.757], [10.349, 10.524, 4.496], [4.32, 6.755, 12.333], [7.548, 10.733, 2.187]]}}, "run_times": ["tight r²SCAN relaxation in our DFT code, 6 runs (100 atoms): 58 to 169 s each on 16 vCPUs (AMD EPYC, Intel Xeon).", "r²SCAN relaxations in our DFT code at a strain of each sign, 27 runs (100 atoms): 96 to 305 s each on 16 vCPUs (AMD EPYC, Intel Xeon)."]}